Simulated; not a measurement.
{"formula": "SrNb2O4", "space_group": "Pbcm", "property": "Seebeck coefficient against doping and temperature", "of": {"carriers": "electrons"}, "method": {"name": "Boltzmann equation at a constant relaxation time, on HSE06's bands with spin–orbit coupling, as our own script fitted them to its levels and r²SCAN's", "program": "The DFT code and BoltzTraP2 26.3.1", "known_error": "In our only tests with gaps over 1 eV in r²SCAN, on three oxides and TiCoSb, whose gaps reach 2.2 eV, it fell short of all 14 measured coefficients, typically by a third. Our checks add no k-points between the lines that a note describes, so a value can occasionally be off by several times what they show, above all where many bands cross near an edge, as in a supercell."}, "notes": ["Each mass is that of one parabolic band with as many electrons and the same conductivity or Seebeck coefficient.", "The values without an axis are for grains of all orientations side by side.", "While one sign of carrier conducts, the coefficient depends on how the relaxation time changes with energy, and not on its length. The second set of values has scattering in proportion to the density of states, which in doped crystals missed measurements by more, nearly always falling short, and sometimes had the wrong sign.", "The highest power factor is sought among the dopings of 10¹⁷ to 10²¹ per cm³ that give the coefficient the carriers' own sign, and leave the Fermi level within 0.5 eV of the gap.", "Doping only moves the Fermi level in the static crystal's bands, which is crude at 10²¹ per cm³. Phonon drag and polarons are left out, and whether the crystal can be so doped or so heated isn't calculated.", "The remaining notes are on the crystal's structure and ground state.", "The gap in r²SCAN is typically 20 to 30% too narrow, by our tests."], "values": {"net_doping_per_cm3": [1e+18, 1e+19, 1e+20, 1e+21], "seebeck_coefficient_microvolt_per_K": {"300 K": [-625, -427, -233, -61], "600 K": [-693, -495, -297, -106], "900 K": [-729, -530, -332, -138]}, "seebeck_coefficient_with_scattering_by_density_of_states_microvolt_per_K": {"300 K": [-571, -375, -198, -54], "600 K": [-668, -470, -276, -91], "900 K": [-706, -508, -310, -116]}, "seebeck_coefficient_by_axis_microvolt_per_K": {"a": {"300 K": [-644, -445, -248, -61], "600 K": [-700, -501, -302, -106], "900 K": [-733, -534, -336, -140]}, "b": {"300 K": [-628, -430, -236, -64], "600 K": [-696, -498, -300, -109], "900 K": [-732, -534, -335, -140]}, "c": {"300 K": [-609, -411, -220, -58], "600 K": [-683, -485, -288, -100], "900 K": [-722, -523, -326, -133]}}, "conductivity_over_relaxation_time_1e18_per_ohm_m_s": {"300 K": [0.029, 0.29, 2.8, 26], "600 K": [0.027, 0.27, 2.7, 25], "900 K": [0.025, 0.25, 2.5, 23]}, "conductivity_over_relaxation_time_by_axis_1e18_per_ohm_m_s": {"a": {"300 K": [0.021, 0.21, 2.1, 22], "600 K": [0.021, 0.21, 2.1, 20], "900 K": [0.02, 0.2, 2.0, 19]}, "b": {"300 K": [0.034, 0.34, 3.4, 32], "600 K": [0.033, 0.33, 3.3, 31], "900 K": [0.031, 0.31, 3.1, 29]}, "c": {"300 K": [0.031, 0.31, 2.9, 24], "600 K": [0.026, 0.26, 2.6, 22], "900 K": [0.023, 0.23, 2.3, 21]}}, "undoped_seebeck_coefficient_microvolt_per_K": {"900 K": 157}, "undoped_seebeck_coefficient_with_scattering_by_density_of_states_microvolt_per_K": {"900 K": 872}, "undoped_seebeck_coefficient_by_axis_microvolt_per_K": {"a": {"900 K": 368}, "b": {"900 K": -190}, "c": {"900 K": 263}}, "undoped_conductivity_over_relaxation_time_1e18_per_ohm_m_s": {"900 K": 6.4e-05}, "undoped_conductivity_over_relaxation_time_by_axis_1e18_per_ohm_m_s": {"a": {"900 K": 6.6e-05}, "b": {"900 K": 6e-05}, "c": {"900 K": 6.7e-05}}, "undoped_carriers_of_each_sign_per_cm3": {"900 K": 1100000000000000.0}, "fermi_level_above_the_conduction_band_bottom_eV": {"300 K": [-0.12, -0.06, 0.01, 0.14], "600 K": [-0.29, -0.17, -0.05, 0.12], "900 K": [-0.49, -0.31, -0.12, 0.11]}, "conductivity_mass_in_electron_masses": {"300 K": [0.99, 0.99, 1.0, 1.1], "600 K": [1.1, 1.1, 1.1, 1.1], "900 K": [1.1, 1.1, 1.1, 1.2]}, "seebeck_mass_in_electron_masses": {"300 K": [2.8, 2.8, 2.7, 2.1], "600 K": [2.3, 2.3, 2.3, 1.9], "900 K": [2.1, 2.1, 2.0, 1.8]}, "highest_power_factor_over_relaxation_time_1e10_W_per_m_K2_s": {"300 K": 18, "600 K": 34, "900 K": 46}, "doping_at_that_power_factor_per_cm3": {"300 K": 2e+20, "600 K": 4e+20, "900 K": 6e+20}, "seebeck_coefficient_at_that_power_factor_microvolt_per_K": {"300 K": -162, "600 K": -170, "900 K": -176}, "gap_of_these_bands_eV": 1.89}, "structure": {"cell": {"a": 5.092, "b": 12.537, "c": 5.879}, "sites": [["Sr", "4d", 0.1987, 0.0036, 0.25], ["Nb", "4c", 0.3454, 0.25, 0], ["Nb", "4d", 0.1572, 0.7472, 0.25], ["O", "4d", 0.4876, 0.6461, 0.25], ["O", "4d", 0.4886, 0.8507, 0.25], ["O", "8e", 0.0093, 0.1445, 0.5044]], "relaxed_in": "r²SCAN", "starting_structure": "a calculated one from the Materials Project"}, "ground_state": {"method": "r²SCAN", "program": "dft", "energy_above_hull_meV_per_atom": 0, "magnetic_order": "none"}, "notes_on_the_results": {"notes": ["The bands are r²SCAN's, corrected by a fit to HSE06's own levels at 36 k-points. Near the edges the fit misses a point that is left out of it by about 4 meV, on average.", "The bands have a gap of 1.89 eV, against a gap of 1.34 eV in r²SCAN with spin–orbit coupling.", "The sums count the calculated bands' states within 1.2 eV of the band edges, with BoltzTraP2's limit on the Fermi function's argument (fd._FD_XMAX) set to 60. For the second set, our script finds the mean squared velocity at each energy in bins of 0.005 meV, on up to eight randomly shifted k-meshes.", "BoltzTraP2 interpolated the bands from 1,000 k-points that symmetry leaves distinct, and misses further points near the edges by about 1 meV. The crystal's lattice planes lie up to 12.5 Å apart, so each k-point near a band edge was put on a line of 16 across the zone, at right angles to those planes. As a check, the sums were repeated with lines of half as many, and with a Fourier series that is smoother from one line to the next, each time with other random shifts. That changes the given tables of Seebeck coefficients and conductivities by 2% or less, with a coefficient's size taken as at least 86 μV/K and at most 500.", "The undoped values hang on the gap, and the coefficient above all on the assumption that electrons and holes have the same relaxation time. At 900 K they hold only for a perfect crystal, since a real one's defects can outnumber so few carriers. At 300 and 600 K so few carriers cross the gap that they aren't given."]}, "run_times": {"this_property": ["r²SCAN+SOC single point with band energies, 9 runs (28 atoms, 24 k-points): from 18 s (bands at 6 k-points) to 81 s (bands at 53 k-points) on 16 vCPUs (AMD EPYC), summing to 7.2 min.", "Gaussian-process model of a hybrid's correction to the bands, 3 runs: 2 s each on 4 vCPUs (AMD EPYC), summing to 6 s.", "HSE06+SOC single point with band energies, 5 runs (28 atoms, 12 k-points, bands at 6 k-points, light settings): 84 s to 1.8 min each on 32 vCPUs (AMD EPYC), summing to 8.2 min.", "r²SCAN+SOC single point with band energies, 13 runs (28 atoms, 24 k-points): from 57 s to 3.9 min (both of those: bands at 59 k-points) on 16 vCPUs (Intel Xeon), summing to 33 min.", "BoltzTraP2, band interpolation and Boltzmann transport, 3 runs (28 atoms, 18 bands): from 17 s (531 irreducible k-points) to 26 s (1,000 irreducible k-points) on 4 vCPUs (AMD EPYC), summing to 64 s.", "Together these used 15 vCPU-hours."]}}